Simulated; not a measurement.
{"formula": "RuRh2Pt", "space_group": "P4/mmm", "property": "Bader charges", "method": {"name": "r²SCAN, with Bader's analysis of the density", "program": "our DFT code", "known_error": "In our tests on over 100 crystals, our DFT code's and VASP's mean charges of an element differed by 0.01 e in the median, and by about 0.3 e at most, in perchlorates, where our DFT code's match a calculation with all the electrons."}, "notes": ["A Bader charge is not an oxidation state: in a salt it's usually smaller, and in an alloy it also counts how the atoms share the space.", "Our own script averages the atoms' charges, and gives any maximum of the density on a bond between two like atoms of a non-metal or metalloid to those atoms.", "Electrons between the atoms, as in an electride, count as an atom's unless the density has a maximum there.", "The values leave out spin–orbit coupling."], "values": {"mean_charges_e": {"Ru": 0.21, "Rh": 0.02, "Pt": -0.24}, "mean_basin_volumes_Å3": {"Ru": 13.2, "Rh": 13.6, "Pt": 15.8}}, "structure": {"cell": {"a": 2.698, "c": 7.717}, "sites": [["Ru", "1a", 0, 0, 0], ["Rh", "2h", 0.5, 0.5, 0.2382], ["Pt", "1b", 0, 0, 0.5]], "relaxed_in": "r²SCAN", "starting_structure": "a calculated one from the Alexandria database"}, "ground_state": {"method": "r²SCAN", "program": "our DFT code", "energy_above_hull_meV_per_atom": 0, "magnetic_order": "none"}, "run_times": {"this_property": ["Our DFT code, r²SCAN single point with Bader charges (4 atoms, 3,468 k-points): 17 s on 4 vCPUs (AMD EPYC)."]}}